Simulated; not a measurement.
{"formula": "HfVW", "space_group": "Imma", "property": "orbital make-up of the electronic states", "method": {"name": "r²SCAN, with Löwdin's projections of the states", "program": "our DFT code", "known_error": "In our tests on 61 crystals, our DFT code and VASP agreed within 0.05 eV on a centre and 1 point on a share nine times in ten, but another choice of orbitals often changes a share by 10 to 60% of itself, and typically moves a centre by 0.1 eV, or by 0.3 for an early metal's d and 0.7 for a metal's p."}, "notes": ["Our DFT code projects the states on free atoms' orbitals, made orthogonal by Löwdin's method, and our own script averages over energy, so counts and shares are approximate.", "A shell's centre is the mean energy of the middle 80% of its filled states, over all its element's atoms, and its marks are the means around their 10% and 90% points. Its count includes its share of the bonds, so a formally empty shell has one too.", "Energies are from the Fermi level, and states are counted down to −17 eV. A shell may have gaps between its marks, so its centre is a mean and needn't be a level. Weight in a distant band can pull a mark far out, and the centre too.", "Densities of states are of both spins, and are converged to about 5%, except beside narrow peaks and in dips. Those at the Fermi level are averaged over about 0.1 eV, so beside a steep edge they take in its tail.", "The rest of the states lies in shells that aren't named, such as most elements' outer s, or in no orbital, as between the atoms. Most metals' empty p shells aren't projected on, so their neighbours' counts and shares take in part of that weight.", "These states are calculated without spin–orbit coupling, which would split Hf 5d and W 5d."], "structure": {"cell": {"a": 5.261, "b": 5.273, "c": 7.393}, "sites": [["Hf", "4e", 0, 0.25, 0.6252], ["V", "4a", 0, 0, 0], ["W", "4c", 0.25, 0.25, 0.25]], "relaxed_in": "r²SCAN", "starting_structure": "a calculated one, made by putting other elements into a structure from the Materials Project or the Crystallography Open Database and relaxing it with the learned potential PET-OMat"}, "values": {"filled_shells": {"Hf 5d": {"electrons_per_atom": 3.0, "centre_eV": -1.35, "lower_mark_eV": -3.6, "upper_mark_eV": -0.2}, "V 3d": {"electrons_per_atom": 3.9, "centre_eV": -1.13, "lower_mark_eV": -3.2, "upper_mark_eV": -0.2}, "W 5d": {"electrons_per_atom": 5.1, "centre_eV": -1.89, "lower_mark_eV": -3.7, "upper_mark_eV": -0.6}}, "states_at_the_fermi_level_per_eV_per_atom": 1.33, "mean_states_per_eV_per_atom_in_ranges_from_the_fermi_level": {"−1.5 to 0 eV": 1.69, "−0.3 to 0 eV": 1.9, "0 to 0.3 eV": 0.71, "0 to 1.5 eV": 0.5}, "shares_at_the_fermi_level_percent": {"V 3d": 43, "Hf 5d": 29, "W 5d": 11, "the rest": 17}, "states_at_the_fermi_level_per_eV_per_atom_of_its_element": {"Hf 5d": 1.18, "V 3d": 1.7, "W 5d": 0.45}}, "ground_state": {"method": "r²SCAN", "program": "our DFT code", "energy_above_hull_meV_per_atom": 1, "magnetic_order": "none"}, "notes_on_the_results": {"notes": ["Within 1.5 eV of the Fermi level the density of states, per eV and atom and averaged over about 0.1 eV, is highest (2.20) at −0.35 eV. It stays above half of that from −1.53 to +0.08 eV, which reaches beyond those 1.5 eV. Within 1.5 eV of the Fermi level it is lowest (0.32) at +0.35 eV."]}, "run_times": {"this_property": ["Our DFT code, r²SCAN single point with density of states (6 atoms, 10×10×10 k-mesh, 18×18×18 k-mesh for the density of states): 37 s on 16 vCPUs (AMD EPYC)."]}}